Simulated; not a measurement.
{"formula": "MgZnNiF6", "space_group": "P-31c", "property": "lattice thermal conductivity", "of": {"temperature_K": 300}, "method": {"name": "the phonons' Boltzmann equation with three-phonon, four-phonon and isotope scattering but none by spins, and wave-like tunnelling between branches, on forces from r²SCAN+U", "program": "The DFT code, phono3py 4.13 and FourPhonon 1.3, with our own scripts for the force constants", "known_error": "In our test of r²SCAN near 300 K on 44 crystals that are bonded in three dimensions, it lay typically 13% above single crystals' measured values and 50% above polycrystals', and one in ten was off by a factor of 2. None of those was a metal or a magnet, or held hydrogen."}, "notes": ["Mg and Zn are ordered here on sites with like surroundings, over which a real sample may mix them at random. The conductivity is the ordered model's. Scattering by disorder is left out, so the disordered alloy's may be several times lower, above all where it mixes unlike masses.", "The conductivity is a mean over directions, for the perfect lattice as it is at 0 K, whether or not that survives to this temperature.", "The force constants were fitted to the forces in 78 randomly displaced supercells, with Born charges found by perturbation theory with PBEsol+U, on the crystal as relaxed in that, with a U of 6.2 eV on Ni.", "The forces are those of the antiferromagnetic state that was calculated, at 0 K. Heat that the spins carry is left out, and so is their scattering of phonons. That scattering would lower the lattice's part, above all where the spins are disordered. In our test at 300 K, MnF₂, MnO and MnTe, and NiO and Fe₂O₃ with a U, came out at 0.7 to 1.4 times their measured conductivities, but Cr₂O₃ at 3.4 times.", "The strongest bonds set the cubic forces' share, which says little of a loosely held atom.", "The carriers' medians are weighted by the heat that each mode carries, and that of the free path needn't be the product of the other two. These medians follow whichever modes still carry the heat, so more scattering can raise them.", "Branches are counted from the lowest at each wavevector.", "The phonons' mesh has 405 wavevectors, and a listed mode's share of the heat is that of all its equivalent wavevectors together. The modes nearest Γ also stand for the longer waves that the mesh misses, so their shares, and those of the lowest frequencies, depend on the mesh.", "Tunnelling between branches is in the conductivity, and is left out of the shares of the heat and of the medians.", "The heat capacity and the diffusivity too are the vibrations' alone.", "Wavevectors q are in the reciprocal axes of the conventional cell.", "The remaining notes are on the crystal's structure and ground state.", "In our tests on five chlorides and bromides, the gap in r²SCAN with a U was up to 1.5 eV too narrow. We have tested no fluoride, whose gap may be several eV too narrow.", "r²SCAN+U can choose the wrong magnetic order, or give one to a crystal that really has none."], "values": {"conductivity_W_per_m_K": 6.6, "conductivity_by_axis_W_per_m_K": {"a": 6.8, "b": 6.8, "c": 6.2}, "isotopically_pure_conductivity_W_per_m_K": 6.7, "conductivity_in_100_nm_grains_W_per_m_K": 4.7, "conductivity_by_axis_within_one_100_nm_grain_W_per_m_K": {"a": 4.8, "b": 4.8, "c": 4.4}, "frequency_below_which_heat_is_carried_in_100_nm_grains_cm-1": {"50%": 86, "90%": 222}, "percent_of_heat_by_the_lowest_three_branches_in_100_nm_grains": 60, "lattice_thermal_diffusivity_mm2_per_s": 2.1, "isochoric_heat_capacity_MJ_per_m3_K": 3.17, "heat_carriers": {"median_free_path_nm": 36, "median_speed_km_per_s": 3.1, "median_lifetime_ps": 9.1, "percent_of_heat_capacity_that_carries_half_the_heat": 0.76}, "frequency_below_which_heat_is_carried_cm-1": {"50%": 71, "90%": 190}, "percent_of_heat_by_frequency_cm-1": {"0 to 50": 25, "50 to 100": 47, "100 to 150": 11, "150 to 200": 8, "200 to 250": 3, "250 to 300": 2, "over 300": 3}, "percent_of_heat_by_branch": {"1": 29, "2": 18, "3": 24, "4": 5, "5": 2, "6": 1, "7 to 54": 21}, "modes_that_carry_the_most_heat": [{"branch": 3, "at": "q = (1/9, 0, 0)", "equivalent_wavevectors": 6, "frequency_cm-1": 54, "speed_km_per_s": 6.3, "lifetime_ps": 21, "percent_of_heat": 7.7}, {"branch": 1, "at": "q = (1/9, 0, 1/5)", "equivalent_wavevectors": 12, "frequency_cm-1": 32, "speed_km_per_s": 2.9, "lifetime_ps": 53, "percent_of_heat": 7.0}, {"branch": 3, "at": "q = (1/9, 0, 1/5)", "equivalent_wavevectors": 12, "frequency_cm-1": 72, "speed_km_per_s": 5.9, "lifetime_ps": 9.1, "percent_of_heat": 5.0}, {"branch": 1, "at": "q = (1/9, 0, 0)", "equivalent_wavevectors": 6, "frequency_cm-1": 28, "speed_km_per_s": 3.3, "lifetime_ps": 46, "percent_of_heat": 4.7}, {"branch": 3, "at": "q = (0, 0, 1/5)", "equivalent_wavevectors": 2, "frequency_cm-1": 41, "speed_km_per_s": 5.2, "lifetime_ps": 44, "percent_of_heat": 3.6}, {"branch": 2, "at": "q = (1/9, 0, 1/5)", "equivalent_wavevectors": 12, "frequency_cm-1": 40, "speed_km_per_s": 3.5, "lifetime_ps": 17, "percent_of_heat": 3.4}, {"branch": 2, "at": "q = (1/9, 0, 0)", "equivalent_wavevectors": 6, "frequency_cm-1": 32, "speed_km_per_s": 3.7, "lifetime_ps": 22, "percent_of_heat": 2.8}, {"branch": 1, "at": "q = (1/9, 0, 2/5)", "equivalent_wavevectors": 12, "frequency_cm-1": 51, "speed_km_per_s": 3.2, "lifetime_ps": 20, "percent_of_heat": 2.6}], "heat_capacity_weighted_anharmonic_linewidth_percent_of_frequency": 2.0, "cubic_forces_at_classical_thermal_displacements_percent_of_harmonic": 20, "four_phonon_percent_of_heat_carrying_phonons_scattering": 5, "tunnelling_percent_of_conductivity": 8}, "structure": {"cell": {"a": 5.09, "c": 8.765}, "sites": [["Mg", "2c", "1/3", "2/3", 0.25], ["Zn", "2d", "2/3", "1/3", 0.25], ["Ni", "2b", 0, 0, 0], ["F", "12i", 0.0068, 0.3361, 0.1286]], "relaxed_in": "r²SCAN+U (U = 2.4 eV on Ni)", "starting_structure": "a calculated one from the Alexandria database"}, "ground_state": {"method": "r²SCAN+U", "program": "dft", "energy_above_hull_meV_per_atom": 41, "magnetic_order": "antiferromagnetic"}, "notes_on_the_results": {"notes": ["The conductivity would be 5% higher without four-phonon scattering, and unchanged in the relaxation-time approximation.", "Our own correction for the longest sound waves, which phono3py's mesh samples poorly, gives 14% of the conductivity.", "The grains' walls are taken to scatter every phonon. The conductivity in grains includes 0.55 W/(m K) of tunnelling, which was calculated again with the walls' scattering added to the modes' widths. The values by axis within one grain include tunnelling.", "Tunnelling isn't calculated again for the mean values without four-phonon scattering and with one isotope of each element, but is held at 0.55 W/(m K).", "By the fitted force constants, the lowest optical mode at Γ is 99 cm⁻¹, moving the atoms mostly along c, with 74% of its kinetic energy on Zn and 16% on F; and the lowest mode of the waves that double the cell, at A, is 71 cm⁻¹, moving the atoms mostly perpendicular to c, with 44% of its kinetic energy on F, 27% on Zn and 20% on Ni. A mode can be low because its atoms are heavy, so these shares needn't show which atom is held most loosely.", "A separate calculation of its harmonic spectrum, by frozen waves, found no imaginary mode at its own wavevectors."]}, "run_times": {"this_property": ["Drawing of randomly displaced supercells: 2 s on 4 vCPUs (AMD EPYC).", "r²SCAN+U single point, 82 runs (spin-polarised): from 9 s (54 atoms, 6 k-points) to 94 s (90 atoms, 4 k-points) on 16 vCPUs, summing to 36 min.", "PBEsol+U single point (18 atoms, 48 k-points, spin-polarised): 12 s on 4 vCPUs (Intel Xeon).", "PBEsol+U single point (18 atoms, 320 k-points, spin-polarised): 12 s on 16 vCPUs (AMD EPYC).", "PBEsol+U relaxation (18 atoms, 48 k-points, spin-polarised, 5 steps): 9 s on 16 vCPUs (AMD EPYC).", "PBEsol+U single point with band energies, 2 runs (18 atoms, 320 k-points, spin-polarised): 8 s (bands at 4 k-points) and 27 s (bands at 72 k-points) on 16 vCPUs.", "PBEsol+U DFPT permittivity and Born charges with their ground state (18 atoms, 48 k-points, further k-points of its own for the field's response, spin-polarised): 30 s on 16 vCPUs (Intel Xeon).", "phono3py and FourPhonon, phonon Boltzmann transport with three-phonon scattering and randomly sampled four-phonon processes, after a fit of force constants to given forces (18 atoms, 405 three-phonon q-points): 3.8 min on 16 vCPUs (AMD EPYC).", "Together these used 11 vCPU-hours."]}}